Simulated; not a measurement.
{"formula": "Gd2S3", "space_group": "Pnma", "property": "altermagnetism and spin splitting", "method": {"name": "r²SCAN", "program": "dft", "known_error": "Its classing of a given order agreed with a second analysis for all 137 antiferromagnets in our tests, so it is as sure as the calculated order and structure."}, "notes": ["The remaining notes are on the crystal's structure and ground state.", "r²SCAN can choose the wrong magnetic order, or give one to a crystal that really has none."], "structure": {"cell": {"a": 7.373, "b": 3.939, "c": 15.319}, "sites": [["Gd", "4c", 0.1412, 0.25, 0.2048], ["Gd", "4c", 0.2657, 0.25, 0.9572], ["S", "4c", 0.0107, 0.25, 0.3922], ["S", "4c", 0.1504, 0.25, 0.7813], ["S", "4c", 0.3754, 0.25, 0.5677]], "relaxed_in": "r²SCAN", "starting_structure": "a measured one from the Crystallography Open Database"}, "values": {"is_altermagnet": false, "largest_spin_moment_within_a_sphere_μB": 6.98, "best_other_order_less_best_altermagnet_meV_per_magnetic_atom": -0.8}, "ground_state": {"method": "r²SCAN", "program": "dft", "energy_above_hull_meV_per_atom": 0, "magnetic_order": "antiferromagnetic"}, "notes_on_the_results": {"notes": ["In the calculated order, spins are opposed in all of the Gd1–Gd2 pairs at 3.90 Å and in half of the Gd1–Gd1 pairs at 3.94 Å. An element's sites are numbered as they come in the structure. The real crystal's pattern can be another.", "It isn't an altermagnet, since an inversion takes one spin's atoms to the other's, which makes the two spins' bands the same at every k-point. Of the orders that were searched, the best altermagnet lies 0.8 meV per Gd higher. That compares the best order of each sort on the structure and k-points of the search's rougher runs, and so leaves out what each gains by relaxing.", "The remaining notes are on the crystal's structure and ground state.", "At its size, the gap in r²SCAN is typically 20 to 40% too narrow, by our tests, and can be under half the real one."]}}